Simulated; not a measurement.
{"formula": "MgMnF4", "space_group": "Cm", "property": "refractive index and optical absorption", "method": {"name": "r²SCAN+U by independent particles, moved to HSE06's gap, without excitons, local fields, phonons or spin–orbit coupling", "program": "dft", "known_error": "We have no test on magnets, and in our tests on 54 other crystals with direct gaps over 1.2 eV, it missed the refractive index measured below the gap by 3% on average."}, "notes": ["In a magnet one shift for all transitions is crude, and those within an ion's own shell, which colour many such crystals, are missing.", "The onsets share the error of HSE06's gap. We have no test on such salts of divalent manganese, and in our tests on ten ionic halides without moments, to which it gave 4 to 6 eV, HSE06 was 1.1 to 2.6 eV narrower than the measured band gap.", "The remaining notes are on the crystal's structure and ground state.", "In our tests on five chlorides and bromides, the gap in r²SCAN with a U was up to 1.5 eV too narrow. We have tested no fluoride, whose gap may be several eV too narrow.", "r²SCAN+U can choose the wrong magnetic order, or give one to a crystal that really has none."], "structure": {"cell": {"a": 7.172, "b": 7.113, "c": 6.311, "beta": 121.95}, "sites": [["Mg", "2a", 0, 0, 0], ["Mg", "2a", 0.4398, 0, 0.8794], ["Mn", "4b", 0.4488, 0.2564, 0.4374], ["F", "2a", 0.1128, 0, 0.6183], ["F", "2a", 0.3246, 0, 0.1032], ["F", "2a", 0.5216, 0, 0.6157], ["F", "2a", 0.7682, 0, 0.1088], ["F", "4b", 0.1177, 0.2075, 0.2585], ["F", "4b", 0.3971, 0.2806, 0.7723]], "relaxed_in": "r²SCAN+U (U = 1.7 eV on Mn)", "starting_structure": "a calculated one from the Alexandria database"}, "values": {"refractive_index_at_long_wavelengths": 1.47, "electronic_permittivity": 2.15, "refractive_index_at_589_nm": 1.47, "birefringence_at_long_wavelengths": 0.009, "birefringence_at_589_nm": 0.009, "abbe_number": 87, "onset_of_direct_absorption_at_1_per_μm_eV": 7.16, "onset_above_band_gap_eV": 1.31, "onset_of_direct_absorption_at_10_per_μm_eV": 7.97, "direct_absorption_at_589_nm_per_μm": 0, "efficiency_of_an_ideal_solar_cell_0.5_μm_thick_by_direct_absorption_percent": 0.0}, "measured": ["Measured on MgMnF4 (phase not stated): refractive index 1.42 (at 589 nm, middle principal value).", "Measured on MgMnF4 (phase not stated): refractive index 1.452 (at 589 nm, greatest principal value)."], "ground_state": {"method": "r²SCAN+U", "program": "dft", "energy_above_hull_meV_per_atom": 58, "magnetic_order": "antiferromagnetic"}, "notes_on_the_results": {"notes": ["Every transition is moved up by 1.13 eV, which makes the least direct gap 5.94 eV, as in HSE06. The band gap in HSE06 is 5.85 eV, and without phonons nothing is absorbed between the two.", "The transition across r²SCAN+U's least direct gap, at Γ, is weak: its Kane energy 2|p|²/m is 0.01 eV, as a mean over polarisations. The first transition at that point whose mean Kane energy is 1 eV or more lies 2.26 eV higher.", "Direct absorption that is under 1 per μm, but can still matter in a thick piece, begins at the least direct gap of 5.94 eV.", "The polarisations' onsets lie close together: their spread, from where one reaches 1 per μm to where all do, is 0.08 eV.", "Up to 13 eV, the mean ε₂, smoothed by 0.1 eV, has a peak of 1.8 at 10.6 eV.", "The remaining notes are on the crystal's structure and ground state.", "Another structure of this formula, one from Alexandria in space group P2_1/c, lies 51 meV per atom below the crystal."]}, "run_times": {"this_property": ["HSE06 single point with band energies (12 atoms, 36 k-points, bands at 4 k-points, spin-polarised): 34 s on 16 vCPUs (Intel Xeon).", "r²SCAN+U single point with independent-particle optics (12 atoms, 288 k-points, 96 bands, k·p interpolation between the k-points, spin-polarised): 2.3 min on 16 vCPUs (Intel Xeon).", "r²SCAN+U single point with independent-particle optics (12 atoms, 288 k-points, 1 k-point for the optics, 32 empty bands, spin-polarised): 1.8 min on 16 vCPUs (Intel Xeon).", "Together these used 74 vCPU-minutes."]}}